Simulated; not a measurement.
{"formula": "La6Ge2Te3Se", "space_group": "C2/m", "property": "surface energy and work function", "of": {"face": "(1 0 0)", "termination": "La, with LaGeTe at 0.15 Å beneath it as cut"}, "method": {"name": "r²SCAN+rVV10 on a slab", "program": "dft", "known_error": "In our r²SCAN tests, work functions were 0.2 eV too low on average and up to 0.7 (37 faces of 16 crystals), and five elements' mean surface energies within 21% of measurement; compounds' are untested."}, "notes": ["The surface stress is rough: in our test on one face of a metal, it went from 0.8 to 1.9 N/m with the mesh and the thickness.", "The cut breaks 5.0 La–Ge (3.09 Å) and 5.0 La–Te (3.27 Å) bonds per nm², for the two new faces together.", "The slab is bare and stoichiometric. A learned potential (PET-OMat) chose its cut and starting positions, from which r²SCAN+rVV10 relaxed it. A reconstruction may have been missed, and no other thickness was tried.", "The values leave out spin–orbit coupling."], "structure": {"cell": {"a": 19.65, "b": 4.459, "c": 9.03, "beta": 104.49}, "sites": [["La", "4i", 0.1642, 0, 0.6008], ["La", "4i", 0.1724, 0, 0.069], ["La", "4i", 0.4923, 0, 0.2571], ["Ge", "4i", 0.3348, 0, 0.1702], ["Te", "2a", 0, 0, 0], ["Te", "4i", 0.3353, 0, 0.6664], ["Se", "2c", 0, 0, 0.5]], "relaxed_in": "r²SCAN+rVV10", "starting_structure": "a calculated one from the Alexandria database", "slab": {"atoms": 24, "thickness_A": 19.0, "surface_cell": {"a": 4.46, "b": 9.03, "gamma": 90.0}}}, "values": {"surface_energy_J_per_m2": 0.77, "work_function_eV": 3.02, "tensile_surface_stress_averaged_over_directions_N_per_m": 0.8, "outer_atoms_move_out_from_slab_middle_A": {"La": -0.15}}, "ground_state": {"method": "r²SCAN+rVV10", "program": "dft", "energy_above_hull_meV_per_atom": 9, "magnetic_order": "none"}, "notes_on_the_results": {"notes": ["Another cut of this face gives 0.72 J/m², as the mean of its two sides."]}, "run_times": {"this_property": ["The learned potential PET-OMat, first guess at the structure, which DFT may not use (12 atoms): 7 s on 4 vCPUs (Intel Xeon).", "The learned potential PET-OMat, screening and relaxations of candidate slabs, 3 runs (at most 112 atoms): from 50 s (1 face) to 3.8 min (16 faces) on 16 vCPUs, summing to 5.5 min.", "r²SCAN+rVV10 relaxation in a fixed cell, 5 runs (cell with vacuum): from 39 s (24 atoms, 36 k-points, 4 steps) to 2.5 min (24 atoms, 36 k-points, 5 steps) on 16 vCPUs, summing to 6.6 min.", "r²SCAN+rVV10 single point, 9 runs: from 54 s (24 atoms, 78 k-points, cell with vacuum) to 2.9 min (48 atoms, 30 k-points, cell with vacuum) on 16 vCPUs, summing to 18 min.", "Together these used 8.0 vCPU-hours.", "These runs were for 5 cuts of its faces together."]}}